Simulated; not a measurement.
{"formula": "MgNi2O4", "space_group": "Pmmn", "property": "electric field gradients and quadrupole couplings", "method": {"name": "r²SCAN+U (U = 2.4 eV on Ni)", "program": "our DFT code", "known_error": "In our tests on 74 crystals, none a known magnet or with a U, 83 quadrupole couplings lay typically 10% from the measured ones, but small ones can be far off, and in four salts with nearly degenerate d orbitals Fe's Mössbauer splittings were mostly 1.6 to 3 times too large."}, "notes": ["The gradients are for atoms at rest. Vzz is the tensor's principal value of largest size. A coupling is the size of eQVzz/h, for the isotope's tabulated quadrupole moment Q (Stone, IAEA, INDC(NDS)-0833, 2021). A site's number counts its element's sites in the structure's order.", "The gradients are those of the magnetic state, whose order, uneven filling of the orbitals or slight distortion can give a site a gradient or an asymmetry that the structure's symmetry forbids. Where it makes a site's atoms differ, the largest is given. An NQR line leaves out the hyperfine field of that order, which would split it.", "The remaining notes are on the crystal's structure and ground state.", "r²SCAN+U can choose the wrong magnetic order, or give one to a crystal that really has none."], "caution": "Some of these results are doubtful; see the notes after them.", "structure": {"origin_choice": 2, "cell": {"a": 5.713, "b": 10.029, "c": 4.875}, "sites": [["Mg", "2a", 0.25, 0.25, 0.1554], ["Mg", "2b", 0.25, 0.75, 0.5096], ["Ni", "4c", 0, 0, 0], ["Ni", "4e", 0.25, 0.0097, 0.5115], ["O", "4e", 0.25, 0.0987, 0.8541], ["O", "4e", 0.25, 0.6019, 0.2177], ["O", "8g", 0.0006, 0.1123, 0.3215]], "relaxed_in": "r²SCAN+U (U = 2.4 eV on Ni)", "starting_structure": "a calculated one from the Materials Project"}, "values": {"sites": {"Mg1": {"Vzz_1e21_V_per_m2": -1.21, "asymmetry": 0.32, "Vzz_axis": "along b", "isotope": "25Mg", "quadrupole_coupling_size_MHz": 5.82, "highest_NQR_line_MHz": 1.71}, "Mg2": {"Vzz_1e21_V_per_m2": -1.32, "asymmetry": 0.64, "Vzz_axis": "along b", "isotope": "25Mg", "quadrupole_coupling_size_MHz": 6.36, "highest_NQR_line_MHz": 1.78}, "Ni1": {"Vzz_1e21_V_per_m2": -7.73, "asymmetry": 0.5, "isotope": "61Ni", "quadrupole_coupling_size_MHz": 30.3, "highest_NQR_line_MHz": 15.7}, "Ni2": {"Vzz_1e21_V_per_m2": 6.17, "asymmetry": 0.01, "isotope": "61Ni", "quadrupole_coupling_size_MHz": 24.2, "highest_NQR_line_MHz": 12.1}, "O1": {"Vzz_1e21_V_per_m2": -3.07, "asymmetry": 0.72, "isotope": "17O", "quadrupole_coupling_size_MHz": 1.9, "highest_NQR_line_MHz": 0.527}, "O2": {"Vzz_1e21_V_per_m2": 11.0, "asymmetry": 0.14, "isotope": "17O", "quadrupole_coupling_size_MHz": 6.78, "highest_NQR_line_MHz": 2.03}, "O3": {"Vzz_1e21_V_per_m2": 2.51, "asymmetry": 0.22, "isotope": "17O", "quadrupole_coupling_size_MHz": 1.55, "highest_NQR_line_MHz": 0.461}}}, "ground_state": {"method": "r²SCAN+U", "program": "our DFT code", "energy_above_hull_meV_per_atom": 105, "magnetic_order": "antiferromagnetic"}, "notes_on_the_results": {"notes": ["The gradient at Ni1 and Ni2 is less sure than the known error says. In our repeats of gradients over 0.3 × 10²¹ V/m² that passed our other checks, our DFT code's and VASP's sizes differed by over a quarter at 17 of 48 sites of Ni and 12 of 44 of Ir, against 4% of all others.", "At Ni1, Ni2, O1, O2 and O3, a coarser mesh of k-points may change the gradient by up to a quarter, or by 0.04 × 10²¹ V/m² where it is small.", "The remaining notes are on the crystal's structure and ground state.", "Another structure of this formula, one from our own calculations in space group Imma, lies 102 meV per atom below the crystal.", "The electrons with a U may settle in several states, and this is the lowest that a search found in this cell.", "The crystal comes out as a metal with its U, which suits insulators: a U favours moments, and an order of charges or orbitals that would open a gap can be missed."]}, "run_times": {"this_property": ["Our DFT code, r²SCAN+U single point with electric field gradients, 2 runs (28 atoms, spin-polarised): 2.1 min (180 k-points) and 2.9 min (378 k-points) on 16 vCPUs (Intel Xeon)."]}}